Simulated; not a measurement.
{"formula": "LiBa2CuAs2", "space_group": "P-6m2", "property": "spin–orbit splittings at the band edges", "method": {"name": "r²SCAN with spin–orbit coupling", "program": "dft", "known_error": "In our tests on 11 semiconductors with no atom heavier than tellurium, r²SCAN's split-off energies were typically 5% under the measured ones (in Carrier and Wei, arXiv:cond-mat/0403409), while its gaps are usually too narrow, and its spin splittings have had only one test against measurement (Sakano et al., arXiv:1205.3005)."}, "notes": ["The bands, and so the gap, were made self-consistent with spin–orbit coupling, with no atom moved."], "caution": "The crystal's structure or ground state is in some doubt; see the notes after the results.", "structure": {"cell": {"a": 4.444, "c": 9.002}, "sites": [["Li", "1a", 0, 0, 0], ["Ba", "2h", "1/3", "2/3", 0.2512], ["Cu", "1f", "2/3", "1/3", 0.5], ["As", "1b", 0, 0, 0.5], ["As", "1e", "2/3", "1/3", 0]], "relaxed_in": "r²SCAN+rVV10", "starting_structure": "a calculated one from the Open Quantum Materials Database"}, "values": {"r²SCAN_gap_without_the_coupling_eV": 0.67, "r²SCAN_gap_with_the_coupling_eV": 0.63, "valence_top_at": "Γ", "conduction_bottom_at": "M", "valence_spin_splitting_meV": 0, "valence_spin_splitting_coefficient_α_eV_Å": "under 0.05", "conduction_spin_splitting_meV": 0, "conduction_spin_splitting_coefficient_α_eV_Å": "under 0.05"}, "ground_state": {"method": "r²SCAN+rVV10", "program": "dft", "energy_above_hull_meV_per_atom": 18, "magnetic_order": "none"}, "notes_on_the_results": {"notes": ["Without the coupling, neither edge is a threefold level that lies clear of the other bands, so no split-off energy is given.", "Spins at the valence edge: the band's two branches lie within 1 meV of each other. Near Γ they have no splitting that is linear in k, or one with a coefficient under 0.05 eV Å. The fit gives about 0.030, which is too small to be resolved here.", "Spins at the conduction edge: the band's two branches lie within 1 meV of each other. Near M they have no splitting that is linear in k, or one with a coefficient under 0.05 eV Å. The fit gives about 0.017, which is too small to be resolved here.", "The remaining notes are on the crystal's structure and ground state.", "At its size, the gap in r²SCAN+rVV10 is typically 20 to 40% too narrow, by our tests, and can be under half the real one."]}, "run_times": {"this_property": ["r²SCAN single point, 2 runs (6 atoms): 6 s (75 k-points) and 19 s (324 k-points) on 4 vCPUs (Intel Xeon).", "r²SCAN single point with band energies, 2 runs (6 atoms, 196 k-points): 9 s (bands at 8 k-points) and 19 s (bands at 77 k-points) on 4 vCPUs (Intel Xeon).", "r²SCAN+SOC single point with band energies (6 atoms, 108 k-points, with a search for the band edges over many further k-points): 14 s on 16 vCPUs (Intel Xeon).", "Together these used 7.3 vCPU-minutes."]}}